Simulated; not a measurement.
{"formula": "TlInO3", "space_group": "R-3", "property": "electric field gradients and quadrupole couplings", "method": {"name": "r²SCAN", "program": "dft", "known_error": "In our tests on 74 crystals, 83 quadrupole couplings of various elements lay typically 10% from the measured ones, and within 25% four times in five, though small ones can be far off."}, "notes": ["The gradients are for atoms at rest. Vzz is the tensor's principal value of largest size. A coupling is the size of eQVzz/h, for the isotope's tabulated quadrupole moment Q (Stone, IAEA, INDC(NDS)-0833, 2021).", "Spin–orbit coupling is left out, which can move the gradients at and beside Tl and In. In our tests it moved some heavy elements' by next to nothing, and Bi's in Bi₂Se₃ by over half.", "We haven't compared a gradient at Tl with measurement, so the known error doesn't cover it.", "The remaining notes are on the crystal's structure and ground state.", "The gap of an oxide of Zn, Cd, In or tetravalent Sn in r²SCAN is often half the real one."], "structure": {"cell": {"a": 5.637, "c": 14.768}, "sites": [["Tl", "6c", 0, 0, 0.1352], ["In", "6c", 0, 0, 0.3538], ["O", "18f", 0.0132, 0.3013, 0.2523]], "relaxed_in": "r²SCAN", "starting_structure": "a calculated one from the Open Quantum Materials Database"}, "values": {"sites": {"Tl": {"Vzz_1e21_V_per_m2": 14.1, "asymmetry": 0.0}, "In": {"Vzz_1e21_V_per_m2": 4.22, "asymmetry": 0.0, "Vzz_axis": "along c", "isotope": "115In", "quadrupole_coupling_size_MHz": 78.7, "highest_NQR_line_MHz": 13.1}, "O": {"Vzz_1e21_V_per_m2": -5.18, "asymmetry": 0.79, "isotope": "17O", "quadrupole_coupling_size_MHz": 3.21, "highest_NQR_line_MHz": 0.878}}}, "ground_state": {"method": "r²SCAN", "program": "dft", "energy_above_hull_meV_per_atom": 25, "magnetic_order": "none"}, "notes_on_the_results": {"notes": ["By Löwdin's projections, In's p orbital along the axis of Vzz holds 0.37 electrons, and the two across it 0.39 each on average. These counts move charge from anions to cations, so they compare only between sites with like neighbours, and to about 0.03 electron. In our tests an imbalance of under 0.2 electron followed the gradient poorly."]}, "run_times": {"this_property": ["r²SCAN single point with electric field gradients (10 atoms, 7×7×7 k-mesh): 14 s on 4 vCPUs (Intel Xeon).", "r²SCAN single point (10 atoms, 7×7×7 k-mesh): 19 s on 4 vCPUs (Intel Xeon).", "Together these used 2.2 vCPU-minutes."]}}